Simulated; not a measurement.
{"formula": "Ba2MnIr3O12", "space_group": "R-3m", "property": "surface energy and work function", "of": {"face": "(1 1 -2 0)", "termination": "half a plane of O, with half a plane of Ir at 0.38 Å, half a plane of O at 0.76 Å and Ba2MnIrO4 at 2.14 Å beneath it as cut"}, "method": {"name": "r²SCAN on a slab", "program": "dft", "known_error": "In our r²SCAN tests on four faces of Fe and Ni, work functions were 0.25 to 1.0 eV too low, and Fe's mean surface energy matched measurement; other magnets' are untested."}, "notes": ["The slab was started in the crystal's magnetic order, and no other was tried at the face.", "The surface stress is rough: in our test on one face of a metal, it went from 0.8 to 1.9 N/m with the mesh and the thickness.", "The moments are sizes, for each element's outermost atoms, however deep those lie. Each is within a sphere whose radius is about 0.4 of its atom's shortest bond, so a change in that bond at the face changes the value by that alone.", "The cut isn't flat, but goes round some atoms.", "The cut breaks 8.7 Ba–O (2.83 to 3.10 Å), 5.8 Ir–O (1.95 Å) and 2.9 Mn–O (1.85 Å) bonds per nm², for the two new faces together.", "The slab is bare and stoichiometric. A learned potential (PET-OMat) chose its cut and starting positions, from which r²SCAN relaxed it, with its middle held. A reconstruction may have been missed, and no other thickness was tried.", "The values leave out spin–orbit coupling.", "The remaining notes are on the crystal's structure and ground state.", "Without a U, r²SCAN can turn an insulating oxide or halide with moments into a metal.", "The magnetic orders were compared without spin–orbit coupling, which is strong on Ir, and can change which is lowest.", "r²SCAN can give a metal moments that are too large, or that the real one lacks, and can choose the wrong order."], "caution": "Some of these results are doubtful; see the notes after them.", "structure": {"cell": {"a": 7.043, "c": 16.964}, "sites": [["Ba", "6c", 0, 0, 0.3524], ["Mn", "3a", 0, 0, 0], ["Ir", "9d", 0.5, 0, 0.5], ["O", "18h", 0.1281, 0.8719, 0.9414], ["O", "18h", 0.1334, 0.8666, 0.2014]], "relaxed_in": "r²SCAN", "starting_structure": "a calculated one from the Alexandria database", "slab": {"atoms": 54, "thickness_A": 10.6, "surface_cell": {"a": 6.96, "b": 9.91, "gamma": 90.9}}}, "values": {"surface_energy_J_per_m2": 1.16, "work_function_eV": 5.52, "tensile_surface_stress_averaged_over_directions_N_per_m": 0.3, "outer_atoms_move_out_from_slab_middle_A": {"O": {"least": 0.1, "greatest": 0.61}}, "moment_within_spheres_of_topmost_atoms_μB": {"Ir": 0.23, "Mn": 2.44}, "their_moment_within_spheres_in_the_crystal_μB": {"Ir": 0.6, "Mn": 2.39}}, "ground_state": {"method": "r²SCAN", "program": "dft", "energy_above_hull_meV_per_atom": 53, "magnetic_order": "ferrimagnetic"}, "notes_on_the_results": {"notes": ["Relaxing moves Ba atoms by up to 1.2 Å, so the values are of a face that has rearranged, and may no longer end as it was cut.", "Relaxed in a learned potential, the crystal itself gains a little by distorting, which may have lowered this surface energy by up to 0.08 J/m².", "The remaining notes are on the crystal's structure and ground state.", "The Mn ions lie on a symmetry axis and, by a rough count from the net moment, may have their d level partly filled. Uniform strains that split it led to no clearly lower state, but no run started from a Jahn–Teller distortion that alternates from ion to ion. So r²SCAN could have missed a gap that needs such a distortion, or an order of the orbitals or charges.", "Spin–orbit coupling takes the ground state's density of states at the Fermi level from 0.29 to 0.37 per eV per atom."]}, "run_times": {"this_property": ["The learned potential PET-OMat, first guess at the structure, which DFT may not use (18 atoms): 9 s on 4 vCPUs (AMD EPYC).", "The learned potential PET-OMat, screening and relaxations of candidate slabs, 4 runs (at most 96 atoms): from 2.4 min (1 face) to 15 min (12 faces) on 16 vCPUs (AMD EPYC), summing to 31 min.", "r²SCAN relaxation in a fixed cell, 5 runs (spin-polarised, cell with vacuum): from 83 s (36 atoms, 36 k-points, 8 steps) to 11 min (72 atoms, 18 k-points, 11 steps) on 16 vCPUs (AMD EPYC), summing to 26 min.", "r²SCAN single point, 10 runs (spin-polarised): from 51 s (18 atoms, 768 k-points) to 11 min (72 atoms, 40 k-points, cell with vacuum) on 16 vCPUs, summing to 36 min.", "Together these used 25 vCPU-hours.", "These runs were for 5 cuts of its faces together."]}}